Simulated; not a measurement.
{"formula": "LaYSe2", "space_group": "R3m", "property": "Bader charges", "method": {"name": "r²SCAN+rVV10, with Bader's analysis of the density", "program": "our DFT code", "known_error": "In our tests on over 100 crystals, our DFT code's and VASP's mean charges of an element differed by 0.01 e in the median, and by about 0.3 e at most, in perchlorates, where our DFT code's match a calculation with all the electrons."}, "notes": ["Sites are numbered by element in the order of the structure's list, and are given only where an element's atoms differ by 0.05 e or more.", "A Bader charge is not an oxidation state: in a salt it's usually smaller, and in an alloy it also counts how the atoms share the space.", "Our own script averages the atoms' charges, and gives any maximum of the density on a bond between two like atoms of a non-metal or metalloid to those atoms.", "Electrons between the atoms, as in an electride, count as an atom's unless the density has a maximum there."], "values": {"mean_charges_e": {"La": 1.27, "Y": 1.76, "Se": -1.52}, "charges_of_unlike_sites_e": {"Se1": -1.59, "Se2": -1.44}, "mean_basin_volumes_Å3": {"La": 25.9, "Y": 15.9, "Se": 31.4}}, "structure": {"cell": {"a": 4.078, "c": 21.791}, "sites": [["La", "3a", 0, 0, 0], ["Y", "3a", 0, 0, 0.1762], ["Se", "3a", 0, 0, 0.5805], ["Se", "3a", 0, 0, 0.7619]], "relaxed_in": "r²SCAN+rVV10", "starting_structure": "a calculated one from the Alexandria database"}, "ground_state": {"method": "r²SCAN+rVV10", "program": "our DFT code", "energy_above_hull_meV_per_atom": 34, "magnetic_order": "none"}, "notes_on_the_results": {"notes": ["The remaining notes are on the crystal's structure and ground state.", "The crystal lies 34 meV per atom above another structure of this formula, one built by analogy with a form of LaErSe₂, in space group R-3m."]}, "run_times": {"this_property": ["Our DFT code, r²SCAN+rVV10 single point with Bader charges (4 atoms, 2,048 k-points): 54 s on 4 vCPUs (Intel Xeon)."]}}